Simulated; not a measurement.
{"formula": "RbNaTl2Br8", "space_group": "I-4", "property": "refractive index and optical absorption", "method": {"name": "r²SCAN+rVV10 by independent particles, moved to HSE06's gap, without excitons, local fields, phonons or spin–orbit coupling", "program": "dft", "known_error": "In our tests on 54 crystals with direct gaps over 1.2 eV, it missed the refractive index measured below the gap by 3% on average, while Abbe numbers were about a quarter too high, and absorption near the edge was often only half the measured."}, "notes": ["If p, d or f levels of Tl form a band edge, spin–orbit coupling mixes them, which can shrink the spread between polarisations.", "The onsets share the error of HSE06's gap. In our tests on 150 semiconductors to which it gave 1 to 4 eV, HSE06 missed the measured gap by 0.3 eV on average, and was up to about 1 eV too narrow in ionic ones.", "The remaining notes are on the crystal's structure and ground state.", "The gap of a halide in r²SCAN+rVV10 is typically 25 to 35% too narrow, by our tests."], "caution": "Some of these results are doubtful; see the notes after them.", "structure": {"cell": {"a": 7.124, "c": 16.105}, "sites": [["Rb", "2a", 0, 0, 0], ["Na", "2c", 0, 0.5, 0.25], ["Tl", "2b", 0, 0, 0.5], ["Tl", "2d", 0, 0.5, 0.75], ["Br", "8g", 0.1659, 0.25, 0.4077], ["Br", "8g", 0.1817, 0.7611, 0.8308]], "relaxed_in": "r²SCAN+rVV10", "starting_structure": "a calculated one from the Alexandria database"}, "values": {"refractive_index_at_long_wavelengths": 1.97, "electronic_permittivity": 3.88, "refractive_index_at_589_nm": 2.11, "refractive_index_at_589_nm_by_polarisation": {"across c": 2.13, "along c": 2.05}, "birefringence_at_long_wavelengths": 0.058, "birefringence_at_589_nm": 0.08, "abbe_number": null, "onset_of_direct_absorption_at_1_per_μm_eV": 2.6, "onset_above_band_gap_eV": 0.03, "onset_of_direct_absorption_at_10_per_μm_eV": 3.07, "direct_absorption_at_589_nm_per_μm": 0, "efficiency_of_an_ideal_solar_cell_0.5_μm_thick_by_direct_absorption_percent": 10.3}, "ground_state": {"method": "r²SCAN+rVV10", "program": "dft", "energy_above_hull_meV_per_atom": 23, "magnetic_order": "none"}, "notes_on_the_results": {"notes": ["Every transition is moved up by 0.72 eV, which makes the least direct gap 2.57 eV, as in HSE06. That is also its band gap.", "The transition across r²SCAN+rVV10's least direct gap, at Γ, is allowed: its Kane energy 2|p|²/m is 1.12 eV, as a mean over polarisations (1.7 across c and 0.00 along c). That is summed over the 2 transitions within about 0.03 eV of the lowest.", "Some polarisation reaches 1 per μm at 2.58 eV, and at 2.79 eV all of them do, a spread of 0.21 eV. By axis, it is first reached at 2.58 eV across c and 2.79 eV along c.", "Up to 10 eV, the mean ε₂, smoothed by 0.1 eV, has peaks of 4.0 at 3.7 eV, 2.6 at 5.0 eV and 4.5 at 8.1 eV.", "The mean index rises by 0.1894 from 656 to 486 nm, for an Abbe number of 5.8, which doesn't count, since the crystal absorbs at or near those wavelengths.", "Sunlight (AM1.5G) offers 5.4 mA/cm² above the band gap of 2.57 eV, of which a film 500 nm thick on a mirror, with no reflection at its front, absorbs 4.9. With only the radiative loss of a perfect absorber with that gap, a film's efficiency would be 10.3%.", "Spin–orbit coupling, which is left out, narrows the least direct gap by 0.11 eV, and may move the onsets by as much."]}, "run_times": {"this_property": ["HSE06 single point with band energies (12 atoms, 32 k-points, bands at 3 k-points): 45 s on 16 vCPUs (Intel Xeon).", "r²SCAN+rVV10 single point with independent-particle optics (12 atoms, 4×4×4 k-mesh, 121 bands, k·p interpolation between the k-points): 1.7 min on 4 vCPUs (Intel Xeon).", "r²SCAN+rVV10 single point with independent-particle optics (12 atoms, 4×4×4 k-mesh, 1 k-point for the optics, 25 empty bands): 85 s on 4 vCPUs (Intel Xeon).", "Together these used 24 vCPU-minutes."]}}